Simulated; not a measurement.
{"formula": "In2Te3", "space_group": "Cc", "property": "band gap", "method": {"name": "HSE06, without phonons or spin–orbit coupling, but for the values that name the coupling", "program": "dft", "known_error": "In our tests on 150 semiconductors to which it gave 1 to 4 eV, HSE06 missed the measured gap by 0.3 eV on average, and was up to about 1 eV too narrow in ionic ones."}, "notes": ["The change that spin–orbit coupling makes to the gap is from HSE06 made self-consistent with it.", "In our tests on 16 gaps under 4 eV, HSE06 with the coupling was 0.2 eV narrower than measured on average, and it can be 1 eV narrower in an ionic crystal."], "structure": {"cell": {"a": 13.137, "b": 7.614, "c": 8.373, "beta": 120.33}, "sites": [["In", "4a", 0, 0.0663, 0], ["In", "4a", 0.1612, 0.4068, 0.4978], ["Te", "4a", 0.0127, 0.4236, 0.1094], ["Te", "4a", 0.2194, 0.0806, 0.6531], ["Te", "4a", 0.3605, 0.3752, 0.1109]], "relaxed_in": "r²SCAN+rVV10", "starting_structure": "a calculated one from the Open Quantum Materials Database"}, "values": {"band_gap_eV": 1.21, "gap_type": "direct", "valence_top_at": "Γ", "conduction_bottom_at": "Γ", "least_direct_gap_eV": 1.21, "band_gap_with_spin_orbit_eV": 1.02, "least_direct_gap_with_spin_orbit_eV": 1.02}, "measured": ["Measured on In2Te3 (F-43m): band gap 1.04 eV (298 K, indirect).", "Measured on In2Te3 (F-43m): band gap 1.0 eV (298 K).", "Measured on In2Te3 (α, F-43m): band gap 1.2 eV (0 K).", "Measured on In2Te3 (F-43m): smallest direct gap 1.14 eV (298 K)."], "ground_state": {"method": "r²SCAN+rVV10", "program": "dft", "energy_above_hull_meV_per_atom": 7, "band_gap_eV": 0.87, "band_gap_with_spin_orbit_eV": 0.72, "magnetic_order": "none"}, "notes_on_the_results": {"notes": ["The remaining notes are on the crystal's structure and ground state.", "The crystal lies 7 meV per atom above another structure of this formula, one from our own calculations in space group Cc too but with its atoms arranged differently."]}, "run_times": {"this_property": ["HSE06 single point with band energies, 2 runs (10 atoms): 28 s (16 k-points, bands at 1 k-point) and 65 s (48 k-points, bands at 4 k-points) on 16 vCPUs (AMD EPYC).", "HSE06+SOC single point with band energies (10 atoms, 16 k-points, bands at 1 k-point): 2.4 min on 32 vCPUs (AMD EPYC).", "Together these used 1.7 vCPU-hours."]}}